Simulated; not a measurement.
{"formula": "FeNiP6", "space_group": "C2/m", "property": "surface energy and work function", "of": {"face": "(1 0 0)", "termination": "P, with 2 P at 1.10 Å beneath it as cut"}, "method": {"name": "r²SCAN on a slab", "program": "dft", "known_error": "In our r²SCAN tests, work functions were 0.2 eV too low on average and up to 0.7 (37 faces of 16 crystals), and five elements' mean surface energies within 21% of measurement; compounds' are untested."}, "notes": ["The slab has no spin, so any moment that Ni would take up at the face is left out.", "The surface stress is rough: in our test on one face of a metal, it went from 0.8 to 1.9 N/m with the mesh and the thickness.", "The cut parts a slightly buckled plane of atoms, and a face that ends in the whole plane can have very different values.", "The cut breaks 10.0 P–P (2.24 to 2.34 Å) and 6.7 Ni–P (2.27 Å) bonds per nm², for the two new faces together.", "The slab is bare and stoichiometric. A learned potential (PET-OMat) chose its cut and starting positions, from which r²SCAN relaxed it. A reconstruction may have been missed, and no other thickness was tried."], "caution": "Some of these results are doubtful; see the notes after them.", "structure": {"cell": {"a": 10.913, "b": 7.736, "c": 7.725, "beta": 134.89}, "sites": [["Fe", "4e", 0.25, 0.25, 0], ["Ni", "4f", 0.25, 0.25, 0.5], ["P", "4i", 0.1471, 0, 0.5032], ["P", "4i", 0.1559, 0, 0.8025], ["P", "8j", 0.0056, 0.3549, 0.6568], ["P", "8j", 0.1449, 0.1512, 0.1397]], "relaxed_in": "r²SCAN", "starting_structure": "a calculated one from the Materials Project", "slab": {"atoms": 48, "thickness_A": 11.6, "surface_cell": {"a": 7.72, "b": 7.74, "gamma": 90.0}}}, "values": {"surface_energy_J_per_m2": 1.35, "work_function_eV": 5.17, "tensile_surface_stress_averaged_over_directions_N_per_m": -0.4, "outer_atoms_move_out_from_slab_middle_A": {"P": {"least": -0.35, "greatest": -0.21}}}, "ground_state": {"method": "r²SCAN", "program": "dft", "energy_above_hull_meV_per_atom": 0, "magnetic_order": "none"}, "notes_on_the_results": {"notes": ["Relaxing moves P atoms by up to 1.3 Å, so the values are of a face that has rearranged, and may no longer end as it was cut."]}, "run_times": {"this_property": ["The learned potential PET-OMat, first guess at the structure, which DFT may not use (16 atoms): 10 s on 4 vCPUs (AMD EPYC).", "The learned potential PET-OMat, screening and relaxations of candidate slabs, 4 runs (at most 112 atoms): from 62 s (1 face) to 4.8 min (14 faces) on 16 vCPUs, summing to 9.6 min.", "r²SCAN relaxation in a fixed cell, 5 runs (cell with vacuum): from 86 s (48 atoms, 25 k-points, 6 steps) to 5.4 min (64 atoms, 20 k-points, 7 steps) on 16 vCPUs (Intel Xeon), summing to 13 min.", "r²SCAN single point, 10 runs: from 24 s (16 atoms, 972 k-points) to 3.7 min (32 atoms, 540 k-points) on 16 vCPUs (Intel Xeon), summing to 19 min.", "Together these used 11 vCPU-hours.", "These runs were for 5 cuts of its faces together."]}}